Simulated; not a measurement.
{"formula": "Pd5Zn6", "space_group": "Immm", "property": "optical response and colour of a metal", "method": {"name": "r²SCAN", "program": "dft", "known_error": "In our tests on 21 metals, its reflectance near 633 nm missed the measured one by 4 percentage points in the median, but by 19 to 28 in copper, TiN and AuAl₂, and in an earlier test by 38 in VN."}, "notes": ["The spectrum is that of independent particles, without local fields or spin–orbit coupling. The free electrons' damping isn't calculated, but taken as 0.1 eV. The transitions between bands are smeared by 0.1 eV, and their lifetimes, which would smooth peaks and dips, are left out.", "A reflectance is a flat surface's at normal incidence, and the colour is that of its mirror reflection in daylight. They and ε are means over polarisations. The film is free-standing and has that mean ε, and the sunlight is AM1.5G. The sphere is far smaller than the wavelength, and a value for a range is a mean over photon energy.", "The lowest plasmon is taken as the first energy at which ε₁ rises through zero with an ε₂ under 2, or under 5 if that zero is sharp."], "structure": {"cell": {"a": 4.295, "b": 5.849, "c": 12.851}, "sites": [["Pd", "2a", 0, 0, 0], ["Pd", "4i", 0, 0, 0.3272], ["Pd", "4j", 0.5, 0, 0.1612], ["Zn", "4h", 0, 0.229, 0.5], ["Zn", "8l", 0, 0.2614, 0.1608]], "relaxed_in": "r²SCAN", "starting_structure": "a calculated one from the Alexandria database"}, "values": {"unscreened_plasma_energy_of_free_electrons_eV": 5.65, "least_unscreened_plasma_energy_over_polarisations_eV": 4.96, "polarisation_of_plasmon_and_onset": "along a", "lowest_plasmon_eV": null, "interband_onset_eV": null, "reflectance_percent": {"450 nm": 52, "550 nm": 60, "633 nm": 68, "650 nm": 69}, "permittivity_at_633_nm": {"ε1": -10, "ε2": 11}, "interband_ε2": {"0.5 eV": 79, "0.75 eV": 56, "1 eV": 30, "1.25 eV": 22, "1.5 eV": 17, "2 eV": 10, "3 eV": 7.7, "5 eV": 5.8}, "plasmonic_quality_−ε1/ε2_at_633_nm": 0.95, "colour_CIELAB": {"L*": 82, "a*": 4, "b*": 9, "C*": 9}, "sunlight_absorbed_by_an_opaque_piece_percent": 30, "daylight_through_a_10_nm_film_percent": 38, "width_of_hyperbolic_range_eV": 0.0, "absorption_of_a_small_sphere_in_water_um2_per_um3": {"400 to 700 nm": 26, "700 to 1350 nm": 4.0}, "mean_interband_ε2_from_800_to_2500_nm": 37}, "ground_state": {"method": "r²SCAN", "program": "dft", "energy_above_hull_meV_per_atom": 37, "magnetic_order": "none"}, "notes_on_the_results": {"notes": ["The free electrons' plasma energy is 5.65 eV (6.3 along a, 5.0 along b and 5.6 along c). The plasmon is given for light polarised along a, where the crystal conducts best. That polarisation's ε₁ first rises through zero at 4.15 eV, but with an ε₂ of 5.1 that is too damped to count as a plasmon. That polarisation has no plasmon up to 24 eV.", "Up to 8 eV, the mean ε₂ of the transitions between bands has a local peak of 6.9 at 4.6 eV. For light polarised along a, the ε₂ of the transitions between bands is already over 1 at 0.3 eV, the lowest energy that is looked at, so no onset is given.", "At 633 nm, by axis, ε is −12 + 10i along a, −7.0 + 12i along b and −12 + 11i along c. Depending on the polarisation, it reflects 72% along a, 60% along b and 72% along c, a contrast of 12 points.", "The absorption of a small sphere of it in water has no strong, clear peak between 0.5 and 5 eV, but rises to 71 μm² per μm³ by 5 eV. The sphere's plasmon needs ε₁ near −3.5 and a small ε₂.", "From 4.83 eV to 5.37 eV, ε₁ is negative for one polarisation and positive for another, and that is the widest of several such stretches. But to count as hyperbolic it has to be larger in size than ε₂ in both, and no such range is 0.05 eV wide. Within that stretch it comes nearest at 5.20 eV, where ε is 0.32 + 5.8i along a, −0.67 + 5.8i along b and −0.35 + 5.5i along c."]}, "run_times": {"this_property": ["r²SCAN single point with independent-particle optics (11 atoms, 432 k-points, 158 bands, k·p interpolation between the k-points): 3.3 min on 4 vCPUs (AMD EPYC)."]}}